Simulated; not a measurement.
{"formula": "K2FeP2O7", "space_group": "P-42_1m", "property": "relaxed structure and formation energy", "method": {"name": "r²SCAN+U (U = 2.5 eV on Fe)", "program": "dft", "known_error": "On oxides and halides with a U in our tests, it missed measured formation enthalpies by 0.03 eV per atom and volumes by 1% on average. Its competing phases and elements may have used any of our builds. Put on one zero, their energies agreed within 0.13 meV per atom in nine of ten, but about one magnetic run in fifty ended in another state."}, "notes": ["A learned potential took the relaxation's first steps, and DFT finished it. No distortion of lower symmetry was looked for, except any that an order of spins or orbitals brings, so the crystal may be unstable against one.", "The hull is built from a list of measured and predicted phases of these elements, in the same method. Most of those were relaxed by a learned potential and then loosely by DFT, which in a few left the potential's cell as it was.", "The energies of the metals with a U, and of O₂, F₂ and Cl₂, each have a shift that is fitted to measured formation enthalpies.", "A label such as O1 counts that element's sites, in the structure's order.", "The formation energy is relative to bcc K, Fe's fitted energy, black P (measured enthalpies usually start from red P or else from white P, which lies higher) and O₂'s fitted energy.", "In our tests on oxides, the gap in r²SCAN with a U missed measured ones by 0.5 eV on average, and was about as often too wide as too narrow.", "r²SCAN+U can choose the wrong magnetic order, or give one to a crystal that really has none."], "caution": "Some of these results are doubtful; see the notes after them.", "values": {"formation_energy_eV_per_atom": -2.431, "energy_above_hull_meV_per_atom": 0, "band_gap_eV": 3.4, "gap_is_direct": true, "least_direct_gap_eV": 3.4, "density_g_per_cm3": 2.82, "volume_Å3_per_atom": 15.13, "magnetic_order": "antiferromagnetic", "kind_of_order_is_decided_in_this_method": true, "net_moment_μB_per_formula_unit": 0.0, "dimensions_of_bonding": 3, "is_polar": false, "nearest_neighbours_Å": {"P–O": 1.5, "Fe–O": 2.0, "K–O": 2.75}, "neighbours": {"K": "8 O at 2.75 to 2.94 Å", "Fe": "4 O at 2.00 Å [FeO₄ tetrahedron, angles 101 to 127°]", "P": "4 O (1 at 1.50, 2 at 1.53 and 1 at 1.62 Å)", "O1": "2 P at 1.62 Å (141° apart) and 2 K at 2.80 Å", "O2": "1 P at 1.50 Å and 3 K (1 at 2.75 and 2 at 2.84 Å)", "O3": "1 P at 1.53 Å, 1 Fe at 2.00 Å (P–O–Fe 127°) and 2 K at 2.79 and 2.94 Å"}, "shortest_distances_of_other_pairs_Å": {"K–K": 3.8}, "lowest_mixture_of_other_formulas": [{"formula": "KFePO4", "space_group": "P2_1/c", "share_of_atoms": 0.583, "formation_energy_eV_per_atom": -2.32, "structure_is_from": "the Materials Project"}, {"formula": "KPO3", "space_group": "P2_1/c", "share_of_atoms": 0.417, "formation_energy_eV_per_atom": -2.539, "structure_is_from": "the Materials Project"}], "energy_above_that_mixture_meV_per_atom": -19}, "structure": {"cell": {"a": 8.118, "c": 5.511}, "sites": [["K", "4e", 0.1656, 0.6656, 0.4897], ["Fe", "2a", 0, 0, 0], ["P", "4e", 0.3665, 0.8665, 0.0389], ["O", "2c", 0, 0.5, 0.863], ["O", "4e", 0.3643, 0.8643, 0.7675], ["O", "8f", 0.0763, 0.2068, 0.8385]], "relaxed_in": "r²SCAN+U (U = 2.5 eV on Fe)", "before_relaxation": {"source": "a measured one from the Crystallography Open Database", "space_group": "P-42_1m", "cell": {"a": 8.092, "c": 5.496}, "sites": [["K", "4e", 0.1655, 0.6655, 0.4901], ["Fe", "2a", 0, 0, 0], ["P", "4e", 0.3664, 0.8664, 0.0404], ["O", "2c", 0, 0.5, 0.8624], ["O", "4e", 0.3638, 0.8638, 0.7692], ["O", "8f", 0.0762, 0.2065, 0.8373]]}}, "measured": ["Measured at 100 K: a = 8.092 Å and c = 5.496 Å (Keates et al., Journal of Solid State Chemistry, 2014; COD 1562472). The relaxed volume is 0.9% larger. In the measured cell, the relaxed fractional coordinates put every atom within 0.02 Å of its measured place."], "notes_on_the_results": {"notes": ["Through its 4 O, Fe shares corners with 4 P. Through its 4 O, P shares corners with 2 Fe and 1 P (P–O–P 141°). That count leaves out K.", "Learned potentials relaxed some other structures of this formula and put them higher, and DFT didn't calculate them, so one may still be lower.", "The relaxed crystal is itself among the listed phases, one from OQMD, and the Materials Project or the COD lists a sample in its space group.", "Occupations of the d shells' natural orbitals, out of 1 for each spin, with U = 2.5 eV on Fe: Fe, majority 1.00, 0.99 × 4 and minority 0.98, 0.12, 0.05 × 3.", "The electrons with a U may settle in several states, and this is the lowest that a search found in this cell.", "The band gap is direct, at Z. The conduction bands are as low at Γ, to within 0.01 eV."]}, "run_times": {"relaxation_and_ground_state": ["r²SCAN+U single point, 9 runs (24 atoms, spin-polarised): from 18 s (16 k-points, light settings) to 30 s (36 k-points, light settings) on 4 vCPUs (AMD EPYC), summing to 3.7 min.", "r²SCAN+U single point, 6 runs (spin-polarised): from 19 s (48 atoms, 18 k-points, light settings) to 67 s (24 atoms, 175 k-points) on 16 vCPUs, summing to 3.1 min.", "r²SCAN+U search for the lowest filling of the orbitals, 2 runs (24 atoms, 8 k-points, spin-polarised, light settings): 21 to 66 s each on 4 vCPUs (AMD EPYC).", "r²SCAN+U relaxation (24 atoms, 24 k-points, spin-polarised, 6 steps): 27 s on 16 vCPUs (AMD EPYC).", "r²SCAN+U single point (24 atoms, 24 k-points, light settings): 19 s on 4 vCPUs (AMD EPYC).", "r²SCAN+U single point with band energies, 2 runs (24 atoms, 175 k-points, spin-polarised): 35 s (bands at 15 k-points) and 45 s (bands at 43 k-points) on 16 vCPUs (AMD EPYC).", "Together these used 99 vCPU-minutes."]}}